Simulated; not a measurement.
{"formula": "KZnBP2O8", "space_group": "C2/c", "property": "Bader charges", "method": {"name": "r²SCAN, with Bader's analysis of the density", "program": "our DFT code", "known_error": "In our tests on over 100 crystals, our DFT code's and VASP's mean charges of an element differed by 0.01 e in the median, and by about 0.3 e at most, in perchlorates, where our DFT code's match a calculation with all the electrons."}, "notes": ["Sites are numbered by element in the order of the structure's list, and are given only where an element's atoms differ by 0.05 e or more.", "A Bader charge is not an oxidation state: in a salt it's usually smaller, and in an alloy it also counts how the atoms share the space.", "Our own script averages the atoms' charges, and gives any maximum of the density on a bond between two like atoms of a non-metal or metalloid to those atoms.", "The remaining notes are on the crystal's structure and ground state.", "The gap in r²SCAN is typically 20 to 30% too narrow, by our tests."], "structure": {"cell": {"a": 12.571, "b": 12.775, "c": 8.442, "beta": 91.24}, "sites": [["K", "4e", 0, 0.0332, 0.25], ["K", "4e", 0, 0.4035, 0.25], ["Zn", "8f", 0.1251, 0.1885, 0.5627], ["B", "8f", 0.1841, 0.3903, 0.9256], ["P", "8f", 0.1298, 0.1802, 0.9394], ["P", "8f", 0.1913, 0.418, 0.5918], ["O", "8f", 0.0194, 0.135, 0.9631], ["O", "8f", 0.1246, 0.2987, 0.9819], ["O", "8f", 0.1356, 0.332, 0.4957], ["O", "8f", 0.1483, 0.4752, 0.0294], ["O", "8f", 0.1501, 0.4171, 0.7637], ["O", "8f", 0.1737, 0.1618, 0.7766], ["O", "8f", 0.1886, 0.0902, 0.4151], ["O", "8f", 0.2015, 0.1257, 0.0677]], "relaxed_in": "r²SCAN", "starting_structure": "a measured one from the Crystallography Open Database"}, "values": {"mean_charges_e": {"K": 0.9, "Zn": 1.41, "B": 2.47, "P": 3.9, "O": -1.57}, "charges_of_unlike_sites_e": {"O1": -1.54, "O2": -1.62, "O3": -1.52, "O4": -1.61, "O5": -1.62, "O6": -1.52, "O7": -1.52, "O8": -1.62}, "mean_basin_volumes_Å3": {"K": 20.2, "Zn": 10.9, "B": 1.1, "P": 2.8, "O": 16.1}}, "ground_state": {"method": "r²SCAN", "program": "our DFT code", "energy_above_hull_meV_per_atom": 0, "magnetic_order": "none"}, "run_times": {"this_property": ["Our DFT code, r²SCAN single point with Bader charges (52 atoms, 54 k-points): 43 s on 16 vCPUs (AMD EPYC)."]}}